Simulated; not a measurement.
{"formula": "FeCuAl2", "space_group": "Fm-3m", "property": "plasma frequency and Fermi velocity", "method": {"name": "r²SCAN", "program": "The DFT code and BoltzTraP2 26.3.1", "known_error": "In our tests on 28 metals, its plasma frequencies missed the measured ones by 13% in the median and were mostly too high, most of all in the magnets Fe and FeSn, at 1.7 and 2.6 times the measured."}, "notes": ["BoltzTraP2 interpolated the bands from 189 irreducible k-points. The sums over the Fermi surface are at 300 K, without spin–orbit coupling, averaged over magnetic domains. The plasma frequency is Drude's, unscreened. All electrons are taken to have one mean free path λ, which isn't calculated. Correlations that make electrons heavier are left out.", "These are the figures of the magnetic order that is given, and can change much with that order.", "The remaining notes are on the crystal's structure and ground state.", "r²SCAN puts the magnetic metals Cr, Fe and Co too low in energy beside many of their compounds, so one that has been made can seem unstable, most of all where that element is among its competing phases.", "r²SCAN can give a metal moments that are too large, or that the real one lacks, and can choose the wrong order."], "caution": "The crystal's structure or ground state is in some doubt; see the notes after the results.", "values": {"plasma_frequency_eV": 4.73, "rms_fermi_velocity_1e5_m_per_s": 5.77, "resistivity_times_mean_free_path_1e-16_ohm_m2": 13.2}, "structure": {"cell": {"a": 5.86}, "sites": [["Fe", "4a", 0, 0, 0], ["Cu", "4b", 0.5, 0.5, 0.5], ["Al", "8c", 0.25, 0.25, 0.25]], "relaxed_in": "r²SCAN", "starting_structure": "a calculated one from the Alexandria database"}, "ground_state": {"method": "r²SCAN", "program": "dft", "energy_above_hull_meV_per_atom": 24, "magnetic_order": "antiferromagnetic"}, "notes_on_the_results": {"notes": ["On their own k-mesh, these sums have 0.32 states per eV and atom at the Fermi level.", "The remaining notes are on the crystal's structure and ground state.", "The crystal lies 24 meV per atom above another structure of this formula, one from Alexandria in space group P4/mmm.", "In its magnetic order, a distortion strains the crystal by up to 0.4%, which is averaged out in the structure that is given."]}, "run_times": {"this_property": ["r²SCAN single point with band energies, 3 runs (8 atoms, 864 k-points, spin-polarised): from 10 s (bands at 84 k-points) to 14 s (bands at 320 k-points) on 16 vCPUs (AMD EPYC), summing to 34 s.", "BoltzTraP2, band interpolation and Boltzmann transport, 2 runs (8 atoms, 10 bands): 7 s (84 irreducible k-points) and 7 s (189 irreducible k-points) on 4 vCPUs (AMD EPYC).", "Together these used 10 vCPU-minutes."]}}